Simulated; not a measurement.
{"formula": "SrNi2O4", "space_group": "P2_1/m", "property": "lattice thermal conductivity", "of": {"temperature_K": 300}, "method": {"name": "the phonons' Boltzmann equation with three-phonon, four-phonon and isotope scattering but none by spins, and wave-like tunnelling between branches, on forces from r²SCAN+U", "program": "The DFT code, phono3py 4.13 and FourPhonon 1.3, with our own scripts for the force constants", "known_error": "In our test of r²SCAN near 300 K on 44 crystals that are bonded in three dimensions, it lay typically 13% above single crystals' measured values and 50% above polycrystals', and one in ten was off by a factor of 2. None of those was a metal or a magnet, or held hydrogen."}, "notes": ["The crystal is taken as perfectly ordered, and any mixing of its elements on one kind of site, as in a solid solution, would usually lower the conductivity, and greatly if their masses differ widely.", "The conductivity is a mean over directions, for the perfect lattice as it is at 0 K, whether or not that survives to this temperature.", "The force constants were fitted to the forces in 70 randomly displaced supercells, with Born charges found by perturbation theory with PBEsol+U, on the crystal as relaxed in that, with a U of 6.2 eV on Ni.", "The forces are those of the ferromagnetic state that was calculated, at 0 K. Heat that the spins carry is left out, and so is their scattering of phonons. That scattering would lower the lattice's part, above all where the spins are disordered. In our test at 300 K, MnF₂, MnO and MnTe, and NiO and Fe₂O₃ with a U, came out at 0.7 to 1.4 times their measured conductivities, but Cr₂O₃ at 3.4 times.", "The strongest bonds set the cubic forces' share, which says little of a loosely held atom.", "The carriers' medians are weighted by the heat that each mode carries, and that of the free path needn't be the product of the other two. These medians follow whichever modes still carry the heat, so more scattering can raise them.", "The carriers' speed along a direction is only its part that way, and the figures that name no direction are of the mean.", "Branches are counted from the lowest at each wavevector.", "The phonons' mesh has 189 wavevectors, and a listed mode's share of the heat is that of all its equivalent wavevectors together. The modes nearest Γ also stand for the longer waves that the mesh misses, so their shares, and those of the lowest frequencies, depend on the mesh.", "Tunnelling between branches is in the conductivity, and is left out of the shares of the heat and of the medians.", "An element's sites are numbered in the order in which the structure lists them.", "The heat capacity and the diffusivity too are the vibrations' alone.", "Wavevectors q are in the reciprocal axes of the conventional cell.", "The remaining notes are on the crystal's structure and ground state.", "In our tests on oxides, the gap in r²SCAN with a U missed measured ones by 0.5 eV on average, and was about as often too wide as too narrow.", "r²SCAN+U can choose the wrong magnetic order, or give one to a crystal that really has none.", "With a U, an order of the d orbitals can distort a crystal far more than it really does."], "caution": "The crystal's structure or ground state is in some doubt; see the notes after the results.", "structure": {"cell": {"a": 4.979, "b": 11.416, "c": 5.923, "beta": 90.42}, "sites": [["Sr", "2e", 0.1245, 0.25, 0.2922], ["Sr", "2e", 0.5392, 0.25, 0.8], ["Ni", "2a", 0, 0, 0], ["Ni", "2c", 0, 0, 0.5], ["Ni", "4f", 0.4991, 0.0062, 0.2523], ["O", "4f", 0.1782, 0.5829, 0.2769], ["O", "4f", 0.1824, 0.5906, 0.7809], ["O", "4f", 0.3199, 0.0949, 0.0288], ["O", "4f", 0.3239, 0.0925, 0.5338]], "relaxed_in": "r²SCAN+U (U = 2.4 eV on Ni)", "starting_structure": "a guess, made by putting other elements into a known structure and scaling its cell"}, "values": {"conductivity_W_per_m_K": 5.3, "conductivity_by_axis_W_per_m_K": {"a": 7.3, "b": 3.4, "c": 5.0}, "isotopically_pure_conductivity_W_per_m_K": 5.3, "conductivity_in_100_nm_grains_W_per_m_K": 4.1, "conductivity_by_axis_within_one_100_nm_grain_W_per_m_K": {"a": 5.9, "b": 2.5, "c": 3.8}, "frequency_below_which_heat_is_carried_in_100_nm_grains_cm-1": {"50%": 101, "90%": 278}, "percent_of_heat_by_the_lowest_three_branches_in_100_nm_grains": 34, "lattice_thermal_diffusivity_mm2_per_s": 2.0, "isochoric_heat_capacity_MJ_per_m3_K": 2.66, "heat_carriers": {"median_free_path_nm": 18, "median_speed_km_per_s": 2.9, "median_lifetime_ps": 5.4, "percent_of_heat_capacity_that_carries_half_the_heat": 1.4}, "heat_carriers_along_the_best_direction": {"median_speed_km_per_s": 2.4, "median_lifetime_ps": 3.7, "percent_of_heat_capacity_that_carries_half_the_heat": 1.5}, "heat_carriers_along_the_worst_direction": {"median_speed_km_per_s": 2.7, "median_lifetime_ps": 8.9, "percent_of_heat_capacity_that_carries_half_the_heat": 0.23}, "frequency_below_which_heat_is_carried_cm-1": {"50%": 76, "90%": 252}, "percent_of_heat_by_frequency_cm-1": {"0 to 50": 27, "50 to 100": 32, "100 to 150": 17, "150 to 200": 7, "200 to 250": 7, "250 to 300": 5, "300 to 350": 2, "over 350": 3}, "percent_of_heat_by_branch": {"1": 14, "2": 15, "3": 15, "4": 4, "5": 10, "6": 5, "7 to 84": 38}, "modes_that_carry_the_most_heat": [{"branch": 3, "at": "q = (1/9, 0, 0)", "equivalent_wavevectors": 2, "frequency_cm-1": 50, "speed_km_per_s": 6.3, "lifetime_ps": 25, "percent_of_heat": 4.1}, {"branch": 3, "at": "q = (0, 0, 1/7)", "equivalent_wavevectors": 2, "frequency_cm-1": 48, "speed_km_per_s": 5.4, "lifetime_ps": 24, "percent_of_heat": 3.3}, {"branch": 2, "at": "q = (0, 1/3, 1/7)", "equivalent_wavevectors": 4, "frequency_cm-1": 47, "speed_km_per_s": 3.9, "lifetime_ps": 21, "percent_of_heat": 3.0}, {"branch": 5, "at": "q = (1/9, 1/3, 0)", "equivalent_wavevectors": 4, "frequency_cm-1": 74, "speed_km_per_s": 5.6, "lifetime_ps": 9.3, "percent_of_heat": 2.7}, {"branch": 5, "at": "q = (0, 1/3, 0)", "equivalent_wavevectors": 2, "frequency_cm-1": 66, "speed_km_per_s": 6.3, "lifetime_ps": 10, "percent_of_heat": 2.5}, {"branch": 2, "at": "q = (0, 0, 1/7)", "equivalent_wavevectors": 2, "frequency_cm-1": 30, "speed_km_per_s": 3.6, "lifetime_ps": 33, "percent_of_heat": 2.0}, {"branch": 2, "at": "q = (1/9, 0, 0)", "equivalent_wavevectors": 2, "frequency_cm-1": 28, "speed_km_per_s": 3.6, "lifetime_ps": 37, "percent_of_heat": 1.9}, {"branch": 1, "at": "q = (1/9, 0, 0)", "equivalent_wavevectors": 2, "frequency_cm-1": 21, "speed_km_per_s": 2.9, "lifetime_ps": 50, "percent_of_heat": 1.8}], "heat_capacity_weighted_anharmonic_linewidth_percent_of_frequency": 1.9, "cubic_forces_at_classical_thermal_displacements_percent_of_harmonic": 15, "four_phonon_percent_of_heat_carrying_phonons_scattering": 5, "tunnelling_percent_of_conductivity": 9}, "ground_state": {"method": "r²SCAN+U", "program": "dft", "energy_above_hull_meV_per_atom": 57, "magnetic_order": "ferromagnetic", "kind_of_order_is_decided_in_this_method": false}, "notes_on_the_results": {"notes": ["The conductivity would be 5% higher without four-phonon scattering, and unchanged in the relaxation-time approximation.", "Our own correction for the longest sound waves, which phono3py's mesh samples poorly, gives 12% of the conductivity.", "The grains' walls are taken to scatter every phonon. The conductivity in grains includes 0.47 W/(m K) of tunnelling, which was calculated again with the walls' scattering added to the modes' widths. The values by axis within one grain include tunnelling.", "Tunnelling isn't calculated again for the mean values without four-phonon scattering and with one isotope of each element, but is held at 0.46 W/(m K).", "By the fitted force constants, the lowest optical mode at Γ is 52 cm⁻¹, moving the atoms mostly along c, with 66% of its kinetic energy on Ni (33% on Ni3 and 17% on Ni1) and 33% on O; and the lowest mode of the waves that double the cell, at q = (0, 1/2, 0), is 31 cm⁻¹, moving the atoms mostly along c, with 47% of its kinetic energy on Ni (23% on Ni3 and 12% on Ni1), 29% on Sr (15% on Sr2 and 13% on Sr1) and 25% on O. Under 40 cm⁻¹ the fit can be off by tens of cm⁻¹, and can hide a weak instability. A mode can be low because its atoms are heavy, so these shares needn't show which atom is held most loosely.", "A separate calculation of its harmonic spectrum, by frozen waves, found no imaginary mode at its own wavevectors.", "The remaining notes are on the crystal's structure and ground state.", "The crystal's relaxation began in space group Pmmn with 28 atoms in the primitive cell, and didn't keep that symmetry.", "The magnetic order is undecided, since the lowest states are too close to rank with confidence.", "The gap depends on the order: in r²SCAN+U and on the same k-points, another state, with opposed spins and no net moment, has a gap that is 0.11 eV wider."]}, "run_times": {"this_property": ["Drawing of randomly displaced supercells: 3 s on 4 vCPUs (AMD EPYC).", "r²SCAN+U single point, 74 runs (spin-polarised): from 56 s (84 atoms, 8 k-points) to 5.3 min (140 atoms, 16 k-points) on 16 vCPUs (AMD EPYC), summing to 2.8 h.", "PBEsol+U single point, 2 runs (28 atoms, 24 k-points, spin-polarised): 29 to 30 s each on 4 vCPUs (AMD EPYC).", "PBEsol+U single point, 2 runs (28 atoms, spin-polarised): 30 s (120 k-points) and 31 s (128 k-points) on 16 vCPUs (AMD EPYC).", "PBEsol+U search for the lowest filling of the orbitals (28 atoms, 8 k-points, spin-polarised, light settings): 37 s on 4 vCPUs (AMD EPYC).", "PBEsol+U relaxation (28 atoms, 60 k-points, spin-polarised, 7 steps): 36 s on 16 vCPUs (AMD EPYC).", "PBEsol+U single point with band energies, 3 runs (28 atoms, 120 k-points, spin-polarised): from 28 s (bands at 10 k-points) to 72 s (bands at 152 k-points) on 16 vCPUs (AMD EPYC), summing to 2.2 min.", "PBEsol+U DFPT permittivity and Born charges with their ground state (28 atoms, 120 k-points, further k-points of its own for the field's response, spin-polarised): 6.5 min on 16 vCPUs (AMD EPYC).", "phono3py and FourPhonon, phonon Boltzmann transport with three-phonon scattering and randomly sampled four-phonon processes, after a fit of force constants to given forces (28 atoms, 189 three-phonon q-points): 14 min on 16 vCPUs (AMD EPYC).", "Together these used 51 vCPU-hours."]}}